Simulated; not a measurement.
{"material": "amorphous SiO₂/largely crystalline HfO₂ with an oxide layer of 50% Be and 50% Mg", "family": "dipole layers between amorphous silica and largely crystalline hafnia", "design": {"dopant": "Mg", "codopant": "Be", "share": 50}, "added_cations_1e14_per_cm2": {"Be": 3.63, "Mg": 3.63}, "method": "Learned potentials made this structure. NEP89 quenched the two films, and PET-MAD relaxed them, and then, with every mass set to 25 u, melted the middle of the stack at 5000 K, held it at 3200 K for 4.5 ps, cooled it to 1400 K in 9 ps and then to 100 K, and relaxed it. r²SCAN at 500 eV (PAW, Γ point, dipole correction) then relaxed it for up to 12 steps, towards 0.12 eV/Å. Atoms tagged 0 stayed where the potentials put them, and those tagged 2 moved as one body. The undoped stacks' and crystalline oxides' values were calculated beforehand in the DFT code, with the same PAW files. A threshold shift is the vacuum step of a blank, which is the same stack with a layer of HfO₂, less this stack's.", "check_against_measurements": "This method missed its check: for six elements, differences between mean shifts were 0.32 V off, where 0.25 was allowed and predicting no change gives 0.44. That supports a large change's direction, and not its size. The other quantities are unchecked. No measured shift was compared for Be.", "limits": "There is no silicon channel, gate metal or fixed charge, and the layer was put at the interface by hand. The potentials have no explicit long-range electrostatics. PET-MAD's energies favour large dipoles more than r²SCAN's do, so it probably exaggerates differences between layers. The slab's free faces can set its gap. The melt's height is fixed by an assumed volume for each oxide, which the added thickness mostly repeats.", "note": "This is one small glass. Its step scatters from glass to glass by 0.6 to 1.2 V, depending on the layer, so only the mean of many is a prediction. A state's shares are as the DFT code divides it among the atoms, and another division would give other shares.", "zero_of_the_shifts": "The blank only adds HfO₂ to HfO₂, which should shift nothing, yet its vacuum step lies 0.26 ± 0.05 V from that of the stack with no layer, for an unknown cause. So the zero of these shifts is unsure by about that much, and those from the blank were mostly more negative than the measured ones. This layer's mean shift is negative from the blank and positive from the stack with no layer, so the calculation doesn't show which way it moves a threshold.", "threshold_shift_of_all_cells_V": {"mean": -0.134, "standard_error": 0.073, "cells": 125, "mean_from_the_stack_with_no_layer": 0.137}, "r2SCAN": {"vacuum_step_hafnia_less_silica_eV": -1.236, "slab_gap_eV": 3.925, "highest_filled_state_shares": {"O": 0.92, "Si": 0.0, "Hf": 0.06, "Be": 0.0, "Mg": 0.02}, "lowest_empty_state_shares": {"O": 0.39, "Si": 0.0, "Hf": 0.6, "Be": 0.0, "Mg": 0.0}, "threshold_shift_V": 0.44, "largest_force_left_eV_per_angstrom": 0.109, "dopants": {"Be": {"effective_coordination_number": 3.09, "oxygen_bond_angstrom": 1.569, "share_of_its_oxygens_on_Si": 0.42, "share_of_its_oxygens_on_Hf": 0.67}, "Mg": {"effective_coordination_number": 4.85, "oxygen_bond_angstrom": 2.038, "share_of_its_oxygens_on_Si": 0.33, "share_of_its_oxygens_on_Hf": 0.8}}, "Si_O_Si_bridges": 43, "oxygens_on_one_Si": 10, "O_O_bonds": 0}, "structure_from_the_learned_potentials": {"cell_angstrom": [10.5, 10.5, 28.0], "elements": "O Si O O Si O O O Si O O O Si Si O O Si O O Si Si Si O O O O O O O Si Si O O Si O Si Si O Si O O O O O O O Si O O Si O Si O Si O Si O O O Si O O O Si O O Si Si O O O O O O Hf O O Hf O Hf O Hf O O Hf O O O O O O Hf O O Hf Hf O O Hf O Hf O O O O O O Hf Hf Hf O Hf O Hf Hf O Hf O O O O Hf O O O Hf Hf O O Hf O O O Hf O O Hf O O O Hf O O O O Be O Mg Be O O Mg Be O Be Mg O O O Mg", "tags": "1110100111100111100000000110110111001101000010001111101001101001000010112221222212112121221121211111221121111122211211221122122112221211122212211111111111111111", "positions_angstrom": [[0.146, 8.419, 12.798], [9.229, 9.205, 12.435], [5.924, 6.096, 9.379], [5.727, 4.44, 7.538], [1.555, 8.271, 11.902], [9.86, 3.636, 6.139], [4.069, 10.345, 7.877], [7.13, 8.025, 10.532], [1.988, 0.866, 11.166], [6.99, 3.878, 9.936], [2.218, 7.378, 13.082], [3.89, 1.062, 5.535], [5.192, 7.603, 6.323], [8.166, 2.851, 10.358], [0.887, 4.924, 10.266], [3.185, 5.869, 9.453], [1.588, 6.184, 9.539], [2.062, 2.992, 5.887], [9.553, 6.292, 6.297], [6.739, 4.906, 8.696], [4.602, 10.347, 6.332], [10.162, 10.208, 6.765], [0.714, 2.523, 8.075], [4.682, 3.587, 5.451], [3.867, 2.398, 7.793], [8.131, 8.165, 13.097], [9.231, 0.129, 13.082], [0.279, 1.008, 5.967], [8.88, 2.256, 9.052], [8.377, 8.582, 9.621], [3.622, 2.554, 6.174], [1.399, 7.513, 10.473], [5.53, 2.401, 12.24], [5.728, 8.543, 11.196], [6.201, 0.14, 6.5], [4.479, 6.776, 9.166], [1.441, 2.731, 13.606], [0.568, 1.336, 10.502], [4.22, 1.172, 8.819], [3.11, 1.084, 10.024], [7.399, 4.626, 5.563], [4.439, 8.884, 5.625], [8.222, 4.952, 8.01], [5.248, 6.187, 5.528], [5.574, 1.426, 9.642], [1.017, 6.368, 8.004], [5.783, 4.693, 5.946], [9.318, 7.638, 8.632], [0.785, 3.982, 12.779], [10.439, 4.61, 11.547], [3.144, 5.788, 15.292], [6.048, 1.251, 11.204], [9.345, 3.489, 11.216], [8.778, 4.847, 6.463], [5.768, 10.167, 11.535], [7.301, 9.563, 7.002], [8.658, 9.953, 6.224], [2.191, 1.765, 12.513], [9.623, 5.93, 11.951], [10.303, 7.266, 7.388], [7.63, 1.565, 11.174], [10.142, 0.188, 8.319], [4.367, 7.405, 7.693], [5.955, 3.591, 13.35], [7.586, 9.566, 8.605], [0.325, 8.695, 6.734], [10.347, 1.604, 9.086], [0.586, 2.57, 6.459], [4.812, 4.72, 13.502], [6.732, 8.081, 6.6], [9.274, 9.25, 10.796], [4.519, 8.044, 10.222], [8.749, 9.423, 20.535], [5.25, 6.7, 20.734], [1.75, 8.174, 22.12], [7.078, 10.17, 18.791], [3.492, 1.779, 22.544], [10.496, 0.338, 21.014], [5.243, 4.171, 20.538], [10.496, 5.587, 21.021], [7.097, 5.109, 18.829], [5.252, 8.174, 22.124], [5.298, 5.264, 16.718], [5.73, 2.605, 17.543], [6.998, 0.336, 21.021], [5.752, 7.664, 17.699], [6.995, 1.776, 22.549], [7.4, 4.373, 13.237], [10.5, 9.47, 22.487], [1.748, 6.7, 20.732], [8.363, 2.128, 17.601], [8.893, 3.926, 18.422], [1.746, 1.45, 20.728], [8.503, 7.59, 17.563], [8.744, 2.923, 22.125], [1.741, 9.648, 18.403], [10.129, 6.254, 14.621], [5.85, 2.791, 14.811], [6.351, 8.534, 14.392], [2.341, 3.451, 14.745], [1.744, 2.922, 22.121], [7.003, 9.47, 22.497], [1.245, 5.294, 16.692], [3.121, 3.252, 17.43], [3.499, 7.03, 22.544], [6.738, 10.297, 14.958], [1.312, 0.138, 16.668], [7.066, 6.218, 17.077], [10.085, 1.549, 16.563], [3.963, 6.833, 16.83], [10.496, 1.775, 22.545], [3.497, 5.587, 21.019], [8.748, 6.701, 20.733], [6.733, 1.522, 16.166], [1.784, 4.292, 18.383], [8.746, 1.453, 20.732], [10.278, 6.676, 16.793], [0.355, 8.21, 18.109], [3.502, 9.472, 22.495], [0.001, 7.028, 22.548], [8.573, 1.819, 15.174], [8.92, 9.375, 18.392], [5.255, 9.421, 20.539], [5.248, 1.449, 20.735], [3.275, 8.411, 17.904], [8.75, 8.174, 22.122], [6.997, 5.586, 21.022], [10.416, 5.382, 18.886], [4.663, 7.841, 15.218], [3.497, 0.336, 21.018], [6.987, 4.218, 22.498], [1.754, 9.421, 20.534], [0.233, 2.958, 17.897], [5.244, 2.924, 22.123], [3.483, 0.274, 18.928], [10.446, 0.177, 18.944], [5.162, 9.472, 18.356], [8.738, 4.173, 20.54], [7.001, 7.026, 22.549], [1.744, 4.171, 20.538], [8.461, 6.073, 13.557], [10.489, 4.218, 22.495], [3.492, 4.221, 22.496], [3.44, 5.537, 18.798], [7.267, 6.842, 15.108], [1.997, 4.826, 15.413], [0.691, 8.157, 15.54], [4.051, 1.622, 17.599], [0.348, 9.516, 16.105], [8.789, 5.088, 16.767], [2.022, 9.794, 11.606], [3.987, 6.58, 13.64], [0.695, 7.474, 14.126], [0.332, 1.853, 14.439], [9.376, 1.303, 13.982], [5.134, 4.208, 18.468], [9.403, 10.088, 16.53], [5.425, 7.872, 12.648], [5.155, 0.197, 16.865], [4.306, 4.011, 15.407]]}, "structure_after_r2SCAN": {"cell_angstrom": [10.5, 10.5, 28.0], "elements": "O Si O O Si O O O Si O O O Si Si O O Si O O Si Si Si O O O O O O O Si Si O O Si O Si Si O Si O O O O O O O Si O O Si O Si O Si O Si O O O Si O O O Si O O Si Si O O O O O O Hf O O Hf O Hf O Hf O O Hf O O O O O O Hf O O Hf Hf O O Hf O Hf O O O O O O Hf Hf Hf O Hf O Hf Hf O Hf O O O O Hf O O O Hf Hf O O Hf O O O Hf O O Hf O O O Hf O O O O Be O Mg Be O O Mg Be O Be Mg O O O Mg", "tags": "1110100111100111100000000110110111001101000010001111101001101001000010112221222212112121221121211111221121111122211211221122122112221211122212211111111111111111", "positions_angstrom": [[0.17, 8.404, 12.732], [9.258, 9.202, 12.384], [5.919, 6.089, 9.384], [5.727, 4.44, 7.538], [1.575, 8.262, 11.841], [9.86, 3.636, 6.139], [4.069, 10.345, 7.877], [7.144, 7.999, 10.495], [1.995, 0.852, 11.133], [6.99, 3.865, 9.925], [2.241, 7.345, 12.993], [3.89, 1.062, 5.535], [5.192, 7.603, 6.323], [8.171, 2.839, 10.332], [0.904, 4.899, 10.209], [3.2, 5.852, 9.452], [1.604, 6.171, 9.516], [2.062, 2.992, 5.887], [9.553, 6.292, 6.297], [6.739, 4.906, 8.696], [4.602, 10.347, 6.332], [10.162, 10.208, 6.765], [0.714, 2.523, 8.075], [4.682, 3.587, 5.451], [3.867, 2.398, 7.793], [8.158, 8.164, 13.024], [9.291, 0.132, 13.008], [0.279, 1.008, 5.967], [8.876, 2.25, 9.02], [8.384, 8.579, 9.603], [3.622, 2.554, 6.174], [1.402, 7.514, 10.415], [5.526, 2.382, 12.162], [5.746, 8.533, 11.142], [6.201, 0.14, 6.5], [4.479, 6.776, 9.166], [1.462, 2.743, 13.508], [0.571, 1.322, 10.493], [4.22, 1.172, 8.819], [3.119, 1.09, 10.01], [7.399, 4.626, 5.563], [4.439, 8.884, 5.625], [8.222, 4.952, 8.01], [5.248, 6.187, 5.528], [5.599, 1.391, 9.6], [1.017, 6.368, 8.004], [5.783, 4.693, 5.946], [9.318, 7.638, 8.632], [0.808, 4.004, 12.703], [10.44, 4.608, 11.476], [3.172, 5.785, 15.146], [6.07, 1.225, 11.16], [9.369, 3.46, 11.174], [8.778, 4.847, 6.463], [5.796, 10.144, 11.504], [7.301, 9.563, 7.002], [8.658, 9.953, 6.224], [2.23, 1.763, 12.455], [9.613, 5.931, 11.836], [10.303, 7.266, 7.388], [7.649, 1.545, 11.144], [10.142, 0.188, 8.319], [4.367, 7.405, 7.693], [5.972, 3.578, 13.249], [7.586, 9.566, 8.605], [0.325, 8.695, 6.734], [10.347, 1.604, 9.086], [0.586, 2.57, 6.459], [4.836, 4.711, 13.37], [6.732, 8.081, 6.6], [9.288, 9.261, 10.753], [4.519, 8.065, 10.182], [8.774, 9.424, 20.323], [5.275, 6.701, 20.522], [1.775, 8.175, 21.908], [7.098, 10.171, 18.562], [3.516, 1.779, 22.332], [10.521, 0.339, 20.802], [5.268, 4.172, 20.325], [10.521, 5.588, 20.809], [7.122, 5.086, 18.649], [5.277, 8.174, 21.912], [5.325, 5.238, 16.556], [5.756, 2.547, 17.426], [7.022, 0.337, 20.809], [5.773, 7.646, 17.55], [7.02, 1.777, 22.337], [7.424, 4.341, 13.127], [10.525, 9.47, 22.275], [1.772, 6.7, 20.52], [8.402, 2.102, 17.464], [8.913, 3.911, 18.232], [1.771, 1.451, 20.516], [8.516, 7.592, 17.352], [8.769, 2.924, 21.913], [1.763, 9.631, 18.2], [10.139, 6.259, 14.505], [5.857, 2.779, 14.704], [6.363, 8.533, 14.288], [2.386, 3.452, 14.618], [1.769, 2.923, 21.909], [7.028, 9.47, 22.285], [1.262, 5.27, 16.51], [3.174, 3.263, 17.234], [3.524, 7.031, 22.332], [6.815, 10.282, 14.841], [1.35, 0.128, 16.466], [7.078, 6.204, 16.919], [10.119, 1.53, 16.418], [3.98, 6.81, 16.694], [10.521, 1.776, 22.333], [3.522, 5.588, 20.807], [8.774, 6.701, 20.521], [6.774, 1.5, 16.035], [1.809, 4.272, 18.18], [8.771, 1.454, 20.52], [10.299, 6.658, 16.68], [0.352, 8.198, 18.006], [3.527, 9.473, 22.283], [0.026, 7.028, 22.336], [8.589, 1.854, 15.043], [8.946, 9.368, 18.186], [5.28, 9.422, 20.327], [5.272, 1.45, 20.523], [3.294, 8.4, 17.736], [8.776, 8.174, 21.91], [7.022, 5.586, 20.81], [10.438, 5.392, 18.675], [4.679, 7.853, 15.104], [3.522, 0.337, 20.806], [7.012, 4.219, 22.286], [1.778, 9.422, 20.322], [0.268, 2.953, 17.729], [5.269, 2.925, 21.911], [3.49, 0.277, 18.72], [10.47, 0.199, 18.72], [5.179, 9.468, 18.152], [8.763, 4.174, 20.328], [7.026, 7.027, 22.337], [1.769, 4.172, 20.326], [8.469, 6.055, 13.46], [10.514, 4.219, 22.282], [3.518, 4.222, 22.283], [3.457, 5.541, 18.596], [7.243, 6.804, 14.957], [2.019, 4.838, 15.239], [0.765, 8.131, 15.44], [4.049, 1.598, 17.364], [0.384, 9.52, 15.894], [8.8, 5.07, 16.59], [2.049, 9.783, 11.562], [4.03, 6.573, 13.528], [0.728, 7.446, 14.031], [0.347, 1.88, 14.332], [9.398, 1.334, 13.865], [5.159, 4.172, 18.283], [9.444, 10.064, 16.327], [5.445, 7.824, 12.566], [5.141, 0.167, 16.647], [4.313, 4.002, 15.275]]}, "run_times": ["melt and quench of 2 cells with the learned potential PET-MAD, 64 runs (160 atoms): 2,148 to 7,943 s each on 4 vCPUs (AMD EPYC, Intel Xeon).", "r²SCAN relaxation, 126 runs (160 atoms): 101 to 791 s each on 16 vCPUs (AMD EPYC, Intel Xeon).", "HSE06 single point, 4 runs (160 atoms): 426 to 880 s each on 16 vCPUs (AMD EPYC, Intel Xeon)."]}